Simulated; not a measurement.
{"formula": "Sc2CoAs2", "space_group": "P6_3/mmc", "property": "magnetic ground state among collinear orders", "method": {"name": "r²SCAN", "program": "dft", "known_error": "On metals of V to Ni other than oxides and halides in our tests, it told rightly whether a magnet has a net moment or is an antiferromagnet in 82 of 96, made strong magnets' net moments 14% too large on average, and gave moments to 13 of 22 that have no magnetic order. Its competing phases and elements may have used any of our builds. Put on one zero, their energies agreed within 0.13 meV per atom in nine of ten, but about one magnetic run in fifty ended in another state."}, "notes": ["The moments are spins alone, and a site's is that within a sphere whose radius is about 0.4 of its atom's shortest bond.", "r²SCAN puts the magnetic metals Cr, Fe and Co too low in energy beside many of their compounds, so one that has been made can seem unstable, most of all where that element is among its competing phases.", "Plain r²SCAN's moments in the antiferromagnetic metals that we tested were about right where the measured ones are large, but 1 to 2 μB too high where those are about 2 μB or less. Plain r²SCAN also gives moments, small or large, to many metals that have no magnetic order."], "caution": "Some of these results are doubtful; see the notes after them.", "structure": {"cell": {"a": 4.061, "c": 12.265}, "sites": [["Sc", "4f", "1/3", "2/3", 0.6177], ["Co", "2b", 0, 0, 0.25], ["As", "2a", 0, 0, 0], ["As", "2c", "1/3", "2/3", 0.25]], "relaxed_in": "r²SCAN", "starting_structure": "a calculated one from the Alexandria database"}, "values": {"magnetic_order": "antiferromagnetic", "kind_of_order_is_decided_in_this_method": true, "net_moment_μB_per_formula_unit": 0.0, "site_moments_μB": {"Co": [1.16, -1.16]}, "list_of_orders": [{"order": "the ground state's order (spins opposed in 2/3 of the Co–Co pairs at 4.06 Å, all at 6.18 Å and 2/3 at 7.03 Å)", "energy_meV_per_magnetic_atom": -96}, {"order": "spins opposed in 2/3 of the Co–Co pairs at 4.06 Å, all at 6.18 Å and 1/3 at 7.03 Å", "energy_meV_per_magnetic_atom": -91}, {"order": "spins opposed in 2/3 of the Co–Co pairs at 4.06 Å, half at 6.18 Å and 2/3 at 7.03 Å", "energy_meV_per_magnetic_atom": -61}, {"order": "spins opposed in none of the Co–Co pairs at 4.06 Å, all at 6.18 Å and none at 7.03 Å", "energy_meV_per_magnetic_atom": -43}, {"order": "parallel spins", "energy_meV_per_magnetic_atom": 0}]}, "ground_state": {"method": "r²SCAN", "program": "dft", "energy_above_hull_meV_per_atom": 145}, "notes_on_the_results": {"notes": ["By their coarse meshes of k-points, the list's energies can be several meV off.", "Spins are opposed in 2/3 of the Co–Co pairs at 4.06 Å. The spins form alternating (102) layers, 3.1 Å apart.", "This is the lowest state found from nine collinear starts. The list's distances and energies, per Co, are from rougher runs with fewer k-points, on the structure relaxed from parallel spins. With the two compared states relaxed and with the full k-points, this state lies 99 meV per Co below parallel spins. The list leaves out further states, from −29 up.", "By our own fit to the orders' energies, the Co–Co pairs at 4.06 Å favour opposed spins, yet this order has 1/3 of them parallel. So a non-collinear order, which this search leaves out, may be lower."]}}